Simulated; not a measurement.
{"formula": "Ti3Mo2Pd", "space_group": "P4/mmm", "property": "Bader charges", "method": {"name": "r²SCAN, with Bader's analysis of the density", "program": "our DFT code", "known_error": "In our tests on over 100 crystals, our DFT code's and VASP's mean charges of an element differed by 0.01 e in the median, and by about 0.3 e at most, in perchlorates, where our DFT code's match a calculation with all the electrons."}, "notes": ["Sites are numbered by element in the order of the structure's list, and are given only where an element's atoms differ by 0.05 e or more.", "A Bader charge is not an oxidation state: in a salt it's usually smaller, and in an alloy it also counts how the atoms share the space.", "Our own script averages the atoms' charges, and gives any maximum of the density on a bond between two like atoms of a non-metal or metalloid to those atoms.", "Electrons between the atoms, as in an electride, count as an atom's unless the density has a maximum there."], "structure": {"cell": {"a": 3.167, "c": 9.378}, "sites": [["Ti", "1a", 0, 0, 0], ["Ti", "2g", 0, 0, 0.3265], ["Mo", "2h", 0.5, 0.5, 0.1691], ["Pd", "1d", 0.5, 0.5, 0.5]], "relaxed_in": "r²SCAN", "starting_structure": "a calculated one from the Alexandria database"}, "values": {"mean_charges_e": {"Ti": 1.18, "Mo": -1.1, "Pd": -1.34}, "charges_of_unlike_sites_e": {"Ti1": 1.11, "Ti2": 1.21}, "mean_basin_volumes_Å3": {"Ti": 10.4, "Mo": 20.8, "Pd": 21.2}}, "ground_state": {"method": "r²SCAN", "program": "our DFT code", "energy_above_hull_meV_per_atom": 41, "magnetic_order": "none"}, "run_times": {"this_property": ["Our DFT code, r²SCAN single point with Bader charges (6 atoms, 968 k-points): 20 s on 4 vCPUs (AMD EPYC)."]}}